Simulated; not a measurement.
{"series": "Guests making the same hops into vacancies of amorphous Ta₃₆Si₁₄N₅₀, in which only the guest changes", "guest": "Ta", "host": "amorphous Ta₃₆Si₁₄N₅₀", "what": "One Ta atom on a site of Ta, hopping into a vacancy of that site's element beside it. A real glass needn't diffuse by vacancies, which can close up, above all when it's warm.", "method": "Plane-wave PAW DFT in our DFT code, in neutral cells at the host's own lattice, with a Gaussian smearing of 0.1 eV and no vibrational terms. r²SCAN relaxed the atoms to about 0.025 eV/Å, and ran climbing-image elastic bands to 0.06, at the one k-point (¼, ¼, ¼) and without the program's default test that a top has only one unstable direction. Its energies are single points with a search for lower electronic states, on a shifted 2×2×2 mesh, with a smooth cutoff centred on 510 eV, and are extrapolated to no smearing. PBEsol and RPBE have the same structures, scaled to the host's volume in that functional, with no relaxation or search of their own, so a very low barrier can come out negative. They start from r²SCAN's state, or for a foreign guest from V to Ni afresh, with a moment on it.", "search": "The learned potential PET-MAD-S 1.6 tried 24 random vacancies, each with up to three of its nearest like atoms. 20 stayed open at both ends of a hop with a barrier, and each took its easiest such hop. r²SCAN ran 12 of them for the host's own atom, and these are among those that it confirmed. So they aren't a fair sample of all its sites, and probably favour that atom over a guest. A guest starts from that atom's band. The potential also relaxed three bowed paths for it, and r²SCAN ran the lowest that went another way, if that was about as low. Other neighbours' hops, and the vacancy's way back round the guest, weren't tried.", "definitions": "The substitution energy is that of exchanging a host atom for the guest, with both elements as reservoirs. It and the binding count from any lower state to which the host relaxed once its atom was put back (host_settled_by_eV). A vacancy's formation energy is against its own element too. The binding is positive where the guest makes the vacancy cheaper to form. The barrier is the path's top over its start. The activation over the host's own atom is the guest's barrier, less that atom's on the same hop and less the binding. An element's reference is its crystal, relaxed in each functional: body-centred cubic Ta. A rate is (kT/h) exp(−barrier/kT), with that prefactor assumed, for a guest that is already at the start. It ignores the hop back, and so is no rate of diffusion. Neighbours lie within 0.45 Å of the sum of the two covalent radii. Charges and volumes are Bader's, and are null where the program warned of unstable basins at or beside the guest, and for Be, whose charges proved erratic. Moments are Hirshfeld's, and in a host that is otherwise no magnet a small one on the cell alone may be an artefact. atoms_near lists those within 3.6 Å of the guest, by their x, y and z from it in Å. band is at the one k-point, and gives each image's distance of the guest from its start in Å, and its energy in eV. Of the other bands, an unfinished one was usually stopped as too high, so its top is no saddle, and one to no well ends under 0.05 eV below its top. band's_warnings are the program's own codes. estimated_change_at_a_relaxed_volume_eV comes from the pressures and the bulk modulus, and isn't included in any value.", "lab_check": "This sort of host hasn't been checked. In metallic glasses, changes between guests in the main method's mean activation over the host's own atom missed those in measured activation energies of diffusion by 105% of their size.", "known_errors": "Sites differ, and one guest's barriers in one host scatter by a median 60% of their mean. A missed path leaves a barrier too high. Twice as many bowed paths from another seed moved 48 barriers by a mean of 0.000 eV (0.0% of their mean size). Going from the one k-point to the mesh moved 1309 barriers of voids and vacancies by a mean of 0.05 eV (5% of their mean size), and a 3×3×3 mesh then moved 16 voids' barriers by a mean of 0.02 eV (1% of their mean size). VASP's r²SCAN, on the same structures, differed from 23 barriers by a mean of 0.005 eV (0.5% of their mean size). The test of a top's order left 13 voids' barriers unchanged, 12 of them in metallic glasses. Three more, in trial cells of nitrides, gave no comparison, as the repeat found a lower start. No larger cell was tried.", "the_host": {"cells": "3 periodic cells with no surface, chosen from four or five for a low energy and no strong Bragg peak, though so small a cell can be partly ordered or demixed. Learned potentials quenched them from the melt (NEP89, under 1 GPa, at about 500 K/ps; PET-MAD-S 1.6 at about 200 K/ps), with springs to keep hot anions from pairing. The learned PET-MAD-S 1.6 annealed each briefly and kept whichever of 320 or more local disturbances, swaps of unlike atoms among them, lowered it, and r²SCAN relaxed it to about zero stress. Such a glass can still settle further, and a deposited film can be more porous, less pure or crystalline.", "atoms_in_a_cell": {"N": 56, "Si": 16, "Ta": 40}, "in_r²SCAN_without_spin": {"density_g_cm3": 10.23, "one_cell's_rough_bulk_modulus_GPa": 190, "states_at_the_Fermi_level_per_eV_and_atom": 0.2}}, "over_the_hops": {"on_Ta_sites": {"barrier_eV": {"count": 1, "mean": {"r²SCAN": 1.01, "PBEsol": 0.99, "RPBE": 1.01}, "methods'_agreement_beyond_0.05_eV": {"on_each_member's_sign": {"agree": 1, "disagree": 0}}}}}, "hops": [{"hop": 1, "cell": 2, "between_sites_of": "Ta", "barrier_eV": {"r²SCAN": 1.01, "PBEsol": 0.99, "RPBE": 1.01}, "end_over_start_eV": {"r²SCAN": -1.16, "PBEsol": -0.92, "RPBE": -1.03}, "vacancy's_formation_energy_with_no_guest_eV": {"r²SCAN": 2.25, "PBEsol": 2.56, "RPBE": 1.8}, "log10_of_the_hop's_rate_per_s": {"100 °C": {"r²SCAN": -0.7, "PBEsol": -0.4, "RPBE": -0.8, "spread": 0.4}, "400 °C": {"r²SCAN": 5.6, "PBEsol": 5.8, "RPBE": 5.6, "spread": 0.2}}, "in_r²SCAN": {"at_the_start": {"neighbours": {"N": {"count": 5, "shortest_Å": 1.96, "mean_Å": 2.15}, "Si": {"count": 1, "shortest_Å": 3.1, "mean_Å": 3.1}, "Ta": {"count": 9, "shortest_Å": 2.94, "mean_Å": 3.35}}, "charge_e": 2.1, "volume_Å³": 12.2, "moment_μB": 0.0, "atoms_near": "N -1.18 0.93 1.26; N 1.05 -1.40 0.99; N -1.27 -1.33 -0.86; N -0.65 1.36 -1.62; N 1.20 -0.75 -2.10; Ta 2.07 1.91 0.84; Ta -2.34 0.17 -1.96; Si 0.35 -2.94 0.92; Ta 2.69 0.55 -1.58; Ta -0.18 -2.11 -2.47; Ta 2.66 -0.64 1.77; Si -1.29 2.69 1.36; Ta -3.12 0.41 1.06; N 0.45 3.05 1.27; N 2.05 2.51 -1.15; N -1.00 -2.69 1.94; N 1.68 0.62 3.05; N 0.40 -3.45 -0.74; Ta 0.12 3.38 -1.13"}, "at_the_top": {"neighbours": {"N": {"count": 4, "shortest_Å": 2.0, "mean_Å": 2.12}, "Si": {"count": 1, "shortest_Å": 2.79, "mean_Å": 2.79}, "Ta": {"count": 8, "shortest_Å": 3.09, "mean_Å": 3.44}}, "charge_e": 2.06, "volume_Å³": 14.0, "moment_μB": 0.0, "atoms_near": "N -0.84 -0.94 -1.55; N -1.06 1.37 1.00; N 1.63 -1.20 0.35; N -0.56 -2.03 1.18; Si 0.79 -2.67 0.23; N -0.40 1.82 -2.25; Ta -2.93 0.87 0.39; Ta 2.28 2.24 0.24; N 1.95 1.03 2.32; Ta 3.08 -0.22 1.10; Ta -1.97 0.64 -2.54; N 1.56 -0.38 -2.89; Si -1.07 3.12 0.71; Ta -2.61 -1.89 -1.32; N 0.78 -3.09 -1.43; N 0.64 3.42 0.52; Ta 0.16 -1.69 -3.17"}, "moving_most_across_the_top": "the guest", "at_the_end": {"neighbours": {"N": {"count": 5, "shortest_Å": 1.94, "mean_Å": 2.07}, "Si": {"count": 2, "shortest_Å": 2.86, "mean_Å": 2.86}, "Ta": {"count": 6, "shortest_Å": 3.13, "mean_Å": 3.38}}, "charge_e": 2.4, "volume_Å³": 11.7, "moment_μB": 0.0}, "jump_Å": 2.27, "neighbours_left_behind": 9, "other_atoms_that_moved_over_1_Å": [], "band": [[0.0, 0.0], [0.2, 0.16], [0.8, 1.06], [1.4, 0.55], [1.6, 0.3], [1.9, 0.2], [2.2, -0.86], [2.3, -1.19]], "moved_with_spin": false, "rise_in_the_cell's_pressure_from_start_to_top_GPa": -0.31, "estimated_change_at_a_relaxed_volume_eV": {"barrier": 0.0}}}], "run_times": ["r²SCAN relaxations and elastic bands in our DFT code, for a hop into a vacancy (111 atoms): 35 s on one H200.", "searches for lower electronic states, and single points in r²SCAN, PBEsol and RPBE, in our DFT code, 3 runs (111 to 112 atoms): 42 to 115 s each on one H200.", "r²SCAN relaxation of an element's crystal in our DFT code (1 atoms): 11 s on 8 vCPUs (AMD EPYC).", "PBEsol relaxation of an element's crystal in our DFT code (1 atoms): 8 s on 8 vCPUs (AMD EPYC).", "RPBE relaxation of an element's crystal in our DFT code (1 atoms): 9 s on 8 vCPUs (AMD EPYC).", "searches for lower electronic states, and single points in r²SCAN, PBEsol and RPBE, in our DFT code (112 atoms): 43 s on one H100."]}